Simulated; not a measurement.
{"formula": "ZnSiO3", "space_group": "R-3", "property": "electronic permittivity and Born charges", "method": {"name": "HSE06 perturbation theory, with the ions held, on the structure from r²SCAN", "program": "dft", "known_error": "In our tests of HSE06 on 19 crystals without moments, the electronic permittivity was typically 2% from the measured one, and at worst 35% too low."}, "notes": ["The indices and the reflectance, at normal incidence, hold well below the gap and above the vibrations, and the polarisability is by Clausius and Mossotti's relation. A single permittivity is a mean over directions, and the single index and the reflectance follow from the mean electronic permittivity. The principal indices are listed lowest first, and the birefringence is their spread.", "Tensors have x along a and y in the plane of a and b, and a Born tensor is that of the atom at its site's listed position, with a row for each direction of the field.", "The structure's stability wasn't tested in HSE06.", "The remaining notes are on the crystal's structure and ground state.", "The gap in r²SCAN is typically 20 to 30% too narrow, by our tests."], "values": {"electronic_permittivity": 3.43, "refractive_index": 1.85, "principal_refractive_indices": [1.847, 1.847, 1.863], "birefringence": 0.016, "reflectance_below_the_gap": 0.089, "electronic_polarisability_Å3_per_formula_unit": 4.79, "electronic_permittivity_tensor": [[3.41, 0, 0], [0, 3.41, 0], [0, 0, 3.47]], "born_charges_e": [{"site": "Zn", "mean": 2.37, "tensor": [[2.29, 0.03, 0], [-0.03, 2.29, 0], [0, 0, 2.51]]}, {"site": "Si", "mean": 3.78, "tensor": [[3.94, -0.07, 0], [0.07, 3.94, 0], [0, 0, 3.46]]}, {"site": "O", "mean": -2.05, "tensor": [[-2.18, -0.19, 0.3], [-0.22, -1.97, -0.23], [0.35, -0.24, -1.99]]}]}, "measured": ["Measured on ZnSiO3 (amorphous): refractive index 1.65 (at 589 nm)."], "structure": {"cell": {"a": 4.748, "c": 13.774}, "sites": [["Zn", "6c", 0, 0, 0.132], ["Si", "6c", 0, 0, 0.3397], ["O", "18f", 0.0091, 0.3816, 0.9281]], "relaxed_in": "r²SCAN", "starting_structure": "a calculated one from the Open Quantum Materials Database"}, "ground_state": {"method": "r²SCAN", "program": "dft", "energy_above_hull_meV_per_atom": 115, "magnetic_order": "none"}, "notes_on_the_results": {"notes": ["The remaining notes are on the crystal's structure and ground state.", "Another structure of this formula, a measured one (COD 2106565) in space group C2/c, lies 88 meV per atom below the crystal."]}, "run_times": {"this_property": ["HSE06 single point (10 atoms, 3×3×3 k-mesh): 5 s on 16 vCPUs (AMD EPYC).", "HSE06 DFPT permittivity and Born charges with their ground state (10 atoms, 3×3×3 k-mesh, 4×4×4 k-mesh for the field's response in a reduced basis, 384-point k-mesh for the sum of the electric susceptibility, 3×3×3 k-mesh for the exact exchange in that response): 4.0 min on 16 vCPUs (AMD EPYC).", "Together these used 65 vCPU-minutes."]}}